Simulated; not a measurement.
{"formula": "Tl3Cr2USe6", "space_group": "C2/m", "property": "band gap", "method": {"name": "HSE06, without phonons or spin–orbit coupling", "program": "dft", "known_error": "In our tests HSE06 and r²SCAN disagreed on which magnets are half-metals, as on Co₂MnSi and Co₂FeSi, and we have no test of one spin's gap against measurement."}, "notes": ["HSE06 exaggerates a metal's splitting of the spins, and can make a half-metal of one that really has no such gap, or no moments.", "The calculation keeps the crystal's symmetry, so it could miss a gap that needs orbitals or charges to order, or atoms to pair.", "The remaining notes are on the crystal's structure and ground state.", "A partly filled 5f shell has several states in r²SCAN, and a calculation can end in one that is up to 0.1 eV per atom above the lowest, with another gap and another ranking of the magnetic orders.", "The ground state's moments on uranium are the spins alone, without the orbital moments that spin–orbit coupling brings. The real moments on uranium, and their order, may be quite different, or they may vanish.", "r²SCAN puts the filled 5f levels of uranium too high and the empty ones too low, which can close a gap, and then makes its magnetic order unreliable.", "Without a U, r²SCAN+rVV10 can turn an insulating sulfide or selenide with moments into a metal, as r²SCAN did GaV₄S₈ in our tests, though most such metals had no gap in HSE06 either.", "r²SCAN+rVV10 can give a metal moments that are too large, or that the real one lacks, and can choose the wrong order."], "structure": {"cell": {"a": 6.723, "b": 11.606, "c": 8.09, "beta": 106.4}, "sites": [["Tl", "2a", 0, 0, 0], ["Tl", "4g", 0, 0.3421, 0], ["Cr", "4h", 0, 0.1666, 0.5], ["U", "2d", 0, 0.5, 0.5], ["Se", "4i", 0.2035, 0, 0.6871], ["Se", "8j", 0.2446, 0.3202, 0.6932]], "relaxed_in": "r²SCAN+rVV10", "starting_structure": "a calculated one from the Alexandria database"}, "values": {"band_gap_eV": 0.0, "gap_of_one_spin_eV": 1.23}, "ground_state": {"method": "r²SCAN+rVV10", "program": "dft", "energy_above_hull_meV_per_atom": 19, "band_gap_eV": 0.0, "band_gap_with_spin_orbit_eV": 0.0, "magnetic_order": "ferromagnetic"}, "notes_on_the_results": {"notes": ["It is a half-metal in HSE06: the minority spin has a gap of 1.23 eV, with the Fermi level about 0.8 eV above the gap's lower edge.", "In r²SCAN+rVV10 it is a half-metal too."]}, "run_times": {"this_property": ["HSE06 single point with band energies, 4 runs (12 atoms, 48 k-points, bands at 13 k-points, spin-polarised): 26 to 91 min each on 16 vCPUs (Intel Xeon), summing to 3.0 h.", "PBEsol+U single point, 3 runs (12 atoms, 12 k-points, spin-polarised): 17 s to 3.4 min each on 4 vCPUs (Intel Xeon), summing to 4.3 min.", "PBEsol+U search for the lowest filling of the orbitals (12 atoms, 12 k-points, spin-polarised, light settings): 12 min on 4 vCPUs (Intel Xeon).", "Together these used 50 vCPU-hours."]}}